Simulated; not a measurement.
{"formula": "ZrRuRhPt", "space_group": "Pmmm", "property": "relaxed structure and formation energy", "method": {"name": "r²SCAN", "program": "dft", "known_error": "On alloys and other crystals with few anions or none in our tests, it missed measured formation enthalpies by 0.05 eV per atom and volumes by 1.5% on average. Its competing phases and elements may have used any of our builds. Put on one zero, their energies agreed within 0.13 meV per atom in nine of ten, but about one magnetic run in fifty ended in another state."}, "notes": ["A learned potential took the relaxation's first steps, and DFT finished it. No distortion of lower symmetry was looked for, except any that an order of spins or orbitals brings, so the crystal may be unstable against one.", "The values with spin–orbit coupling rest on a further run, with no atom moved. All the others leave it out.", "The hull is built from a list of measured and predicted phases of these elements, in the same method. Most of those were relaxed by a learned potential and then loosely by DFT, which in a few left the potential's cell as it was.", "In our tests the cohesive energies of 22 transition metals missed by 0.4 eV per atom on average, and a compound carries its elements' errors in proportion.", "The states at the Fermi level are averaged over about 0.1 eV.", "Our list of phases has no other structure of this formula, so none was compared."], "structure": {"cell": {"a": 3.9, "b": 3.954, "c": 4.016}, "sites": [["Zr", "1a", 0, 0, 0], ["Ru", "1f", 0.5, 0.5, 0], ["Rh", "1d", 0.5, 0, 0.5], ["Pt", "1g", 0, 0.5, 0.5]], "relaxed_in": "r²SCAN", "before_relaxation": {"source": "a calculated one from the Alexandria database", "space_group": "Pmmm", "cell": {"a": 3.939, "b": 4, "c": 4.032}, "sites": [["Zr", "1a", 0, 0, 0], ["Ru", "1f", 0.5, 0.5, 0], ["Rh", "1d", 0.5, 0, 0.5], ["Pt", "1g", 0, 0.5, 0.5]]}}, "values": {"formation_energy_eV_per_atom": -0.712, "energy_above_hull_meV_per_atom": 58, "cohesive_energy_eV_per_atom": 6.49, "band_gap_eV": 0.0, "states_at_fermi_level_per_eV_per_atom": 0.87, "unenhanced_sommerfeld_coefficient_mJ_per_K2_per_mol_of_atoms": 2.04, "density_g_per_cm3": 13.15, "volume_Å3_per_atom": 15.48, "magnetic_order": "none", "formation_energy_with_spin_orbit_eV_per_atom": -0.707, "band_gap_with_spin_orbit_eV": 0.0, "states_at_fermi_level_with_spin_orbit_per_eV_per_atom": 0.87, "dimensions_of_bonding": 3, "is_polar": false, "nearest_neighbours_Å": {"Rh–Pt": 2.78, "Zr–Ru": 2.78}, "neighbours": {"Zr": "4 Ru at 2.78 Å, 4 Rh at 2.80 Å and 4 Pt at 2.82 Å [cuboctahedron]", "Ru": "4 Zr at 2.78 Å, 4 Pt at 2.80 Å and 4 Rh at 2.82 Å [cuboctahedron]", "Rh": "4 Pt at 2.78 Å, 4 Zr at 2.80 Å and 4 Ru at 2.82 Å [cuboctahedron]", "Pt": "4 Rh at 2.78 Å, 4 Ru at 2.80 Å and 4 Zr at 2.82 Å [cuboctahedron]"}, "shortest_distances_of_other_pairs_Å": {"Zr–Zr": 3.9, "Ru–Ru": 3.9, "Rh–Rh": 3.9, "Pt–Pt": 3.9}, "lowest_mixture_of_other_formulas": [{"formula": "Zr2Rh3Pt3", "space_group": "Pmmm", "share_of_atoms": 0.667, "formation_energy_eV_per_atom": -0.975, "structure_is_from": "OQMD"}, {"formula": "ZrRu", "space_group": "Pm-3m", "share_of_atoms": 0.167, "formation_energy_eV_per_atom": -0.72, "structure_is_from": "the Materials Project"}, {"formula": "Ru", "share_of_atoms": 0.167}], "energy_above_that_mixture_meV_per_atom": 58}, "notes_on_the_results": {"notes": ["The formation energy is relative to ω-Zr (lower in r²SCAN than its usual form), hcp Ru, fcc Rh and fcc Pt.", "No lower state came from starting with parallel or opposed spins. The first, coarse run had moments, which died in the relaxation."]}, "run_times": {"relaxation_and_ground_state": ["The learned potential PET-MAD, first guess at the structure, which DFT may not use (4 atoms): 19 s on 4 vCPUs (AMD EPYC).", "r²SCAN single point, 11 runs: from 9 s (4 atoms, 500 k-points, light settings) to 36 s (8 atoms, 280 k-points, spin-polarised, light settings) on 4 vCPUs (Intel Xeon), summing to 3.6 min.", "r²SCAN relaxation, 3 runs (4 atoms, 5 steps): from 7 s (588 k-points, spin-polarised) to 34 s (3,432 k-points) on 16 vCPUs, summing to 53 s.", "r²SCAN single point with band energies (4 atoms, 686 k-points, bands at 530 k-points): 21 s on 4 vCPUs (Intel Xeon).", "r²SCAN single point with density of states (4 atoms, 2,304 k-points): 32 s on 4 vCPUs (Intel Xeon).", "r²SCAN+SOC single point with density of states (4 atoms, 2,304 k-points): 15 s on 16 vCPUs (AMD EPYC).", "Together these used 37 vCPU-minutes."]}}